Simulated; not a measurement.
{"series": "Scattering at the faces of Ir (fcc), with a quarter of a further layer, on random sites", "what_changes": "the face", "about": "These values are gathered from the members' own records, and the series may have further members that aren't given here. A pair of members is compared in the methods that have both. The methods disagree on it if two put it in opposite orders, each by more than any stated margin, and it's otherwise too close to tell if one is within that margin. Signs are counted likewise. A percentage is null where the mean size is within the margin. Agreement between methods doesn't show that they're right.", "quantities": [{"quantity": "drift_lost", "methods_and_checks": ["Plane-wave PAW DFT in the DFT code gave the probabilities with which the face reflects each Bloch state at the Fermi level of a half-infinite crystal into each other one. Boltzmann's equation then gave what that costs a current along the face, with the crystal's own band velocities and one mean free path for all states. Nothing is fitted. Structures were relaxed in r²SCAN (with rVV10 under a sheet), in cells about 1 nm wide, but for steps and ordered layers. A learned potential first relaxed any defects and roughness, and annealed or melted any cover that was laid at random, which may have ordered. All methods share those structures. Faces and their endings were chosen by their geometry, and not by their energies. drift_lost is 0 for a face that keeps every electron's velocity along it, and 1 for a diffuse one, and it passes 1 where electrons are turned back. One minus it is the specularity that gives a thick film the same resistivity under Fuchs' boundary condition on this crystal's own Fermi surface. That isn't the one that the free-electron formula would fit, nor the share that keeps its wavevector. The added resistivity times the thickness is for one such face on a film that is much thicker than the mean free path, and doesn't depend on that path. Both are means over the current's directions in the face, unless one is named. A point defect's cross-section is the rise in drift_lost over the flat bare face's, times the area for each defect. The atoms are frozen. Left out are roughness on scales beyond the cell, any conduction by surface states or by a covering layer itself, collisions while an electron lingers at the face, and a thin film's own quantised bands. This method missed its lab check. The main method differed from 14 measured rises in resistivity of thin single-crystal films, of 6 elemental metals, by a factor of 1.8 on average (all too low), with a guessed roughness or cover and the other face diffuse. In the one magnet it was over fourfold too low. It differed from 12 measured effects of covering or roughening a face by a factor of 2.0 on average, and on differences between one metal's covers did hardly better than predicting none. Nearly all of those measurements are from one laboratory. No compound has a firm check. Earlier calculations of scattering at faces missed too. For adsorbates in eight small cells, a cutoff of 570 eV, a thicker slab and a denser self-consistent mesh each moved drift_lost by at most 1.5%, four times the summed k-points by at most 3% (but one bare face's by 7%), and a deeper and finer relaxation by at most 6%. Cells 1.5 times as wide moved it by at most 3% for four rough faces and by +13% for an oxidised one, and raised four lone adsorbates' cross-sections by 0 to 23%. A smearing of 0.2 eV can itself change a face's reflections. Quantum wave packets, in tight-binding models fitted to DFT, were run on wide unrelaxed films 4 to 10 nm thick, with a lifetime of 15 fs. Their rise over the bulk's resistivity was the following multiple of this model's for the same finite film: 1.07 to 1.4 for rough Cu(111) and Cu(100), 1.4 to 1.6 for rough Rh(111), 1.6 to 2.4 for rough Mo(100), 0.8 to 0.9 for flat Cu(111), 1.2 to 1.3 for flat Rh(111), and 1.6 to 1.9 for flat Mo(100). On flat Cu(100) they gave a rise of 2 to 4%, where this model gives under 0.5%."], "members": [{"member": "Ir(111)", "note": "A whole layer of the conductor is 2.22 Å thick.", "r²SCAN": 0.832, "PBEsol": 0.834, "LAK": 0.837, "PBEsol+SOC": 0.817}, {"member": "Ir(100)", "note": "A whole layer of the conductor is 1.92 Å thick.", "r²SCAN": 0.714, "PBEsol": 0.712, "LAK": 0.712, "PBEsol+SOC": 0.729}], "agreement": {"margin": 0.02, "all methods": {"on_each_member's_sign": {"agree": 2, "disagree": 0}, "on_each_pair's_order": {"agree": 1, "disagree": 0}}, "PBEsol against r²SCAN": {"on_each_member's_sign": {"agree": 2, "disagree": 0}, "on_each_pair's_order": {"agree": 1, "disagree": 0}, "mean_difference": 0.0, "mean_absolute_difference_as_percent_of_the_mean_size": 0.3, "mean_absolute_difference_in_changes_between_members_as_percent_of_their_mean_size": 3.4}, "LAK against r²SCAN": {"on_each_member's_sign": {"agree": 2, "disagree": 0}, "on_each_pair's_order": {"agree": 1, "disagree": 0}, "mean_difference": 0.0015, "mean_absolute_difference_as_percent_of_the_mean_size": 0.5, "mean_absolute_difference_in_changes_between_members_as_percent_of_their_mean_size": 5.9}, "PBEsol+SOC against r²SCAN": {"on_each_member's_sign": {"agree": 2, "disagree": 0}, "on_each_pair's_order": {"agree": 1, "disagree": 0}, "mean_difference": 0.0, "mean_absolute_difference_as_percent_of_the_mean_size": 1.9, "mean_absolute_difference_in_changes_between_members_as_percent_of_their_mean_size": 25.4}}}, {"quantity": "one face's added resistivity times the film's thickness, in µΩ cm nm", "methods_and_checks": ["Plane-wave PAW DFT in the DFT code gave the probabilities with which the face reflects each Bloch state at the Fermi level of a half-infinite crystal into each other one. Boltzmann's equation then gave what that costs a current along the face, with the crystal's own band velocities and one mean free path for all states. Nothing is fitted. Structures were relaxed in r²SCAN (with rVV10 under a sheet), in cells about 1 nm wide, but for steps and ordered layers. A learned potential first relaxed any defects and roughness, and annealed or melted any cover that was laid at random, which may have ordered. All methods share those structures. Faces and their endings were chosen by their geometry, and not by their energies. drift_lost is 0 for a face that keeps every electron's velocity along it, and 1 for a diffuse one, and it passes 1 where electrons are turned back. One minus it is the specularity that gives a thick film the same resistivity under Fuchs' boundary condition on this crystal's own Fermi surface. That isn't the one that the free-electron formula would fit, nor the share that keeps its wavevector. The added resistivity times the thickness is for one such face on a film that is much thicker than the mean free path, and doesn't depend on that path. Both are means over the current's directions in the face, unless one is named. A point defect's cross-section is the rise in drift_lost over the flat bare face's, times the area for each defect. The atoms are frozen. Left out are roughness on scales beyond the cell, any conduction by surface states or by a covering layer itself, collisions while an electron lingers at the face, and a thin film's own quantised bands. This method missed its lab check. The main method differed from 14 measured rises in resistivity of thin single-crystal films, of 6 elemental metals, by a factor of 1.8 on average (all too low), with a guessed roughness or cover and the other face diffuse. In the one magnet it was over fourfold too low. It differed from 12 measured effects of covering or roughening a face by a factor of 2.0 on average, and on differences between one metal's covers did hardly better than predicting none. Nearly all of those measurements are from one laboratory. No compound has a firm check. Earlier calculations of scattering at faces missed too. For adsorbates in eight small cells, a cutoff of 570 eV, a thicker slab and a denser self-consistent mesh each moved drift_lost by at most 1.5%, four times the summed k-points by at most 3% (but one bare face's by 7%), and a deeper and finer relaxation by at most 6%. Cells 1.5 times as wide moved it by at most 3% for four rough faces and by +13% for an oxidised one, and raised four lone adsorbates' cross-sections by 0 to 23%. A smearing of 0.2 eV can itself change a face's reflections. Quantum wave packets, in tight-binding models fitted to DFT, were run on wide unrelaxed films 4 to 10 nm thick, with a lifetime of 15 fs. Their rise over the bulk's resistivity was the following multiple of this model's for the same finite film: 1.07 to 1.4 for rough Cu(111) and Cu(100), 1.4 to 1.6 for rough Rh(111), 1.6 to 2.4 for rough Mo(100), 0.8 to 0.9 for flat Cu(111), 1.2 to 1.3 for flat Rh(111), and 1.6 to 1.9 for flat Mo(100). On flat Cu(100) they gave a rise of 2 to 4%, where this model gives under 0.5%."], "members": [{"member": "Ir(111)", "note": "A whole layer of the conductor is 2.22 Å thick.", "r²SCAN": 4.88, "PBEsol": 4.9, "LAK": 4.95, "PBEsol+SOC": 5.09}, {"member": "Ir(100)", "note": "A whole layer of the conductor is 1.92 Å thick.", "r²SCAN": 5.29, "PBEsol": 5.23, "LAK": 5.35, "PBEsol+SOC": 5.6}], "agreement": {"margin": 0.3, "all methods": {"on_each_member's_sign": {"agree": 2, "disagree": 0}, "on_each_pair's_order": {"agree": 1, "disagree": 0}}, "PBEsol against r²SCAN": {"on_each_member's_sign": {"agree": 2, "disagree": 0}, "on_each_pair's_order": {"agree": 1, "disagree": 0}, "mean_difference": -0.02, "mean_absolute_difference_as_percent_of_the_mean_size": 0.8, "mean_absolute_difference_in_changes_between_members_as_percent_of_their_mean_size": 19.5}, "LAK against r²SCAN": {"on_each_member's_sign": {"agree": 2, "disagree": 0}, "on_each_pair's_order": {"agree": 1, "disagree": 0}, "mean_difference": 0.065, "mean_absolute_difference_as_percent_of_the_mean_size": 1.3, "mean_absolute_difference_in_changes_between_members_as_percent_of_their_mean_size": 2.4}, "PBEsol+SOC against r²SCAN": {"on_each_member's_sign": {"agree": 2, "disagree": 0}, "on_each_pair's_order": {"agree": 1, "disagree": 0}, "mean_difference": 0.26, "mean_absolute_difference_as_percent_of_the_mean_size": 5.1, "mean_absolute_difference_in_changes_between_members_as_percent_of_their_mean_size": 24.4}}}]}